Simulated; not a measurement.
{"material": "amorphous SiO₂/largely crystalline HfO₂ with an oxide layer of 50% Ge and 50% Tl", "family": "dipole layers between amorphous silica and largely crystalline hafnia", "design": {"dopant": "Tl", "codopant": "Ge", "share": 50}, "added_cations_1e14_per_cm2": {"Ge": 3.63, "Tl": 3.63}, "method": "Learned potentials made this structure. NEP89 quenched the two films, and PET-MAD relaxed them, and then, with every mass set to 25 u, melted the middle of the stack at 5000 K, held it at 3200 K for 4.5 ps, cooled it to 1400 K in 9 ps and then to 100 K, and relaxed it. r²SCAN at 500 eV (PAW, Γ point, dipole correction) then relaxed it for up to 12 steps, towards 0.12 eV/Å. Atoms tagged 0 stayed where the potentials put them, and those tagged 2 moved as one body. The undoped stacks' and crystalline oxides' values were calculated beforehand in the DFT code, with the same PAW files. A threshold shift is the vacuum step of a blank, which is the same stack with a layer of HfO₂, less this stack's.", "check_against_measurements": "This method missed its check: for six elements, differences between mean shifts were 0.32 V off, where 0.25 was allowed and predicting no change gives 0.44. That supports a large change's direction, and not its size. The other quantities are unchecked. No measured shift was compared for Ge. No measured shift was compared for Tl.", "limits": "There is no silicon channel, gate metal or fixed charge, and the layer was put at the interface by hand. The potentials have no explicit long-range electrostatics. PET-MAD's energies favour large dipoles more than r²SCAN's do, so it probably exaggerates differences between layers. The slab's free faces can set its gap. The melt's height is fixed by an assumed volume for each oxide, which the added thickness mostly repeats.", "note": "This is one small glass. Its step scatters from glass to glass by 0.6 to 1.2 V, depending on the layer, so only the mean of many is a prediction. A state's shares are as the DFT code divides it among the atoms, and another division would give other shares.", "zero_of_the_shifts": "The blank only adds HfO₂ to HfO₂, which should shift nothing, yet its vacuum step lies 0.26 ± 0.05 V from that of the stack with no layer, for an unknown cause. So the zero of these shifts is unsure by about that much, and those from the blank were mostly more negative than the measured ones.", "threshold_shift_of_all_cells_V": {"mean": -0.809, "standard_error": 0.084, "cells": 128, "mean_from_the_stack_with_no_layer": -0.544}, "r2SCAN": {"vacuum_step_hafnia_less_silica_eV": -1.269, "slab_gap_eV": 2.871, "highest_filled_state_shares": {"Si": 0.0, "O": 0.61, "Hf": 0.03, "Ge": 0.01, "Tl": 0.35}, "lowest_empty_state_shares": {"Si": 0.0, "O": 0.35, "Hf": 0.37, "Ge": 0.01, "Tl": 0.27}, "threshold_shift_V": 0.308, "largest_force_left_eV_per_angstrom": 0.316, "dopants": {"Ge": {"effective_coordination_number": 4.14, "oxygen_bond_angstrom": 1.76, "share_of_its_oxygens_on_Si": 0.56, "share_of_its_oxygens_on_Hf": 0.38}, "Tl": {"effective_coordination_number": 5.23, "oxygen_bond_angstrom": 2.759, "share_of_its_oxygens_on_Si": 0.45, "share_of_its_oxygens_on_Hf": 0.59}}, "Si_O_Si_bridges": 42, "oxygens_on_one_Si": 12, "O_O_bonds": 0}, "structure_from_the_learned_potentials": {"cell_angstrom": [10.5, 10.5, 29.0], "elements": "Si O Si O O Si Si O Si O O O O Si O Si O O O O Si O Si O O Si Si Si O O O O Si O O Si O O O Si O O O Si O Si O O O O O O O Si Si O O O O O O O Si Si Si O Si O O Si O O Hf Hf Hf Hf Hf O O O Hf Hf O Hf Hf O O O O O O Hf O O O O O O Hf Hf O Hf O O O O O O Hf O O O Hf O Hf O Hf Hf O O O O O Hf O Hf O O O O O Hf Hf O Hf Hf O O O O O O O O O Ge Ge Tl O O O Tl O Tl O Tl Ge O Ge O O O", "tags": "111100101001000000000101111000010101001010100010101100110001111111110011222122222111221121121212111112121112121222121121221212121221122121112122111111111111111111", "positions_angstrom": [[7.517, 4.909, 8.979], [4.822, 3.691, 11.543], [1.052, 2.148, 11.301], [0.333, 1.525, 12.62], [0.617, 8.298, 5.712], [5.634, 7.336, 8.392], [6.216, 4.511, 11.618], [6.863, 6.361, 8.842], [10.352, 8.601, 11.625], [8.092, 10.269, 7.788], [0.619, 5.64, 5.848], [5.046, 7.841, 9.802], [3.835, 1.949, 5.222], [0.667, 4.243, 6.678], [4.625, 6.351, 7.566], [8.202, 0.136, 6.194], [4.425, 3.103, 7.463], [7.179, 9.641, 5.382], [0.771, 4.534, 8.276], [8.822, 2.155, 8.422], [4.677, 1.736, 8.302], [6.896, 4.085, 10.217], [8.435, 2.931, 7.056], [2.653, 9.287, 9.376], [6.973, 4.051, 12.966], [5.437, 7.612, 11.36], [3.391, 4.219, 12.031], [1.352, 7.004, 6.308], [7.817, 1.752, 6.071], [5.42, 7.312, 5.22], [9.778, 3.491, 6.356], [0.314, 8.386, 10.091], [3.579, 0.453, 5.865], [8.672, 2.7, 14.529], [2.006, 3.444, 6.245], [2.984, 0.166, 10.264], [9.753, 10.49, 5.713], [1.272, 7.04, 7.941], [2.643, 7.692, 14.267], [5.799, 8.831, 5.786], [3.618, 10.281, 11.686], [2.869, 7.014, 5.759], [2.28, 3.069, 11.845], [7.788, 0.97, 8.837], [6.238, 1.427, 8.626], [0.658, 9.84, 6.21], [9.057, 5.08, 9.331], [2.009, 0.063, 5.655], [0.545, 5.463, 10.826], [0.725, 9.852, 7.819], [7.776, 0.641, 10.413], [7.284, 0.501, 13.348], [3.978, 0.544, 7.443], [3.627, 3.347, 6.067], [0.007, 5.711, 12.32], [1.524, 0.874, 10.438], [5.976, 8.555, 7.38], [4.214, 4.76, 5.468], [7.401, 4.099, 7.578], [9.846, 7.204, 12.278], [9.153, 9.595, 11.874], [3.891, 1.411, 9.686], [8.315, 4.164, 13.902], [10.497, 4.48, 9.682], [0.663, 0.217, 13.533], [6.078, 6.141, 11.643], [1.276, 8.601, 8.79], [9.461, 4.597, 12.811], [4.566, 9.791, 5.304], [4.319, 6.324, 5.964], [0.054, 3.012, 10.378], [3.024, 5.675, 11.401], [6.896, 4.444, 22.248], [9.484, 2.691, 23.346], [4.233, 9.693, 23.339], [5.766, 10.088, 16.271], [9.486, 9.691, 23.344], [8.337, 0.944, 23.772], [5.487, 6.192, 21.763], [2.765, 6.193, 21.959], [1.65, 4.444, 22.25], [5.175, 2.732, 19.667], [1.353, 4.496, 20.032], [0.1, 2.708, 19.55], [9.483, 6.19, 23.346], [5.527, 4.447, 23.723], [7.771, 0.574, 16.26], [6.708, 4.385, 20.133], [0.277, 7.946, 23.712], [6.748, 1.195, 20.04], [8.188, 5.228, 15.094], [1.65, 7.944, 22.243], [8.989, 2.768, 18.126], [8.335, 4.444, 23.774], [4.894, 9.452, 14.663], [0.276, 4.439, 23.72], [0.945, 7.862, 20.031], [1.463, 0.938, 20.147], [3.377, 9.424, 13.486], [8.036, 0.932, 18.462], [4.16, 10.01, 17.628], [6.899, 7.939, 22.244], [1.438, 9.865, 18.059], [2.762, 2.696, 21.963], [6.97, 8.306, 16.379], [4.014, 2.397, 17.919], [6.526, 6.073, 18.141], [0.238, 2.686, 21.764], [2.646, 0.95, 18.416], [8.017, 6.19, 21.952], [4.137, 7.843, 19.462], [5.484, 2.702, 21.763], [6.9, 0.944, 22.245], [2.762, 9.694, 21.951], [0.211, 9.757, 19.591], [5.526, 0.945, 23.711], [7.641, 7.929, 18.172], [5.214, 6.144, 19.693], [8.336, 7.937, 23.772], [4.103, 0.882, 19.932], [8.012, 2.696, 21.958], [3.086, 7.948, 23.77], [9.062, 9.386, 18.482], [4.233, 2.695, 23.349], [9.34, 4.43, 19.96], [1.647, 0.944, 22.245], [9.884, 0.065, 14.527], [3.086, 0.942, 23.77], [4.658, 4.41, 16.099], [0.235, 9.695, 21.759], [5.527, 7.944, 23.716], [5.1, 9.61, 19.617], [7.924, 4.512, 18.534], [3.086, 4.447, 23.78], [4.235, 6.194, 23.348], [0.128, 5.999, 19.759], [5.486, 9.69, 21.756], [1.287, 2.366, 18.026], [9.495, 0.962, 19.819], [6.688, 7.957, 20.061], [0.242, 6.189, 21.766], [9.141, 6.386, 18.322], [0.276, 0.939, 23.718], [8.009, 9.691, 21.962], [4.199, 4.49, 19.679], [7.542, 10.164, 11.833], [5.167, 2.909, 16.656], [5.799, 6.293, 14.992], [6.48, 2.953, 17.947], [4.166, 7.731, 12.365], [5.359, 1.501, 15.696], [2.171, 3.8, 15.531], [6.471, 8.808, 11.746], [2.63, 7.852, 17.286], [3.587, 4.798, 13.588], [9.601, 7.235, 15.258], [8.388, 0.997, 14.659], [6.574, 9.878, 18.283], [2.876, 6.417, 13.085], [0.975, 9.341, 12.585], [2.07, 0.268, 14.303], [1.175, 5.776, 13.413]]}, "structure_after_r2SCAN": {"cell_angstrom": [10.5, 10.5, 29.0], "elements": "Si O Si O O Si Si O Si O O O O Si O Si O O O O Si O Si O O Si Si Si O O O O Si O O Si O O O Si O O O Si O Si O O O O O O O Si Si O O O O O O O Si Si Si O Si O O Si O O Hf Hf Hf Hf Hf O O O Hf Hf O Hf Hf O O O O O O Hf O O O O O O Hf Hf O Hf O O O O O O Hf O O O Hf O Hf O Hf Hf O O O O O Hf O Hf O O O O O Hf Hf O Hf Hf O O O O O O O O O Ge Ge Tl O O O Tl O Tl O Tl Ge O Ge O O O", "tags": "111100101001000000000101111000010101001010100010101100110001111111110011222122222111221121121212111112121112121222121121221212121221122121112122111111111111111111", "positions_angstrom": [[7.515, 4.901, 8.999], [4.943, 3.66, 11.763], [1.126, 2.124, 11.246], [0.471, 1.5, 12.591], [0.617, 8.298, 5.712], [5.634, 7.336, 8.392], [6.31, 4.52, 11.717], [6.863, 6.361, 8.842], [10.411, 8.686, 11.559], [8.092, 10.269, 7.788], [0.619, 5.64, 5.848], [5.099, 7.883, 9.8], [3.835, 1.949, 5.222], [0.667, 4.243, 6.678], [4.625, 6.351, 7.566], [8.202, 0.136, 6.194], [4.425, 3.103, 7.463], [7.179, 9.641, 5.382], [0.771, 4.534, 8.276], [8.822, 2.155, 8.422], [4.677, 1.736, 8.302], [6.931, 4.087, 10.276], [8.435, 2.931, 7.056], [2.719, 9.279, 9.289], [7.089, 4.19, 13.108], [5.527, 7.609, 11.337], [3.445, 4.154, 12.092], [1.352, 7.004, 6.308], [7.817, 1.752, 6.071], [5.42, 7.312, 5.22], [9.778, 3.491, 6.356], [0.394, 8.405, 10.058], [3.579, 0.453, 5.865], [9.018, 2.743, 14.241], [2.006, 3.444, 6.245], [3.005, 0.155, 10.195], [9.753, 10.49, 5.713], [1.272, 7.04, 7.941], [2.936, 7.649, 14.332], [5.799, 8.831, 5.786], [3.649, 10.254, 11.601], [2.869, 7.014, 5.759], [2.394, 2.999, 11.729], [7.788, 0.97, 8.837], [6.238, 1.427, 8.626], [0.658, 9.84, 6.21], [9.062, 5.069, 9.336], [2.009, 0.063, 5.655], [0.537, 5.462, 10.844], [0.725, 9.852, 7.819], [7.719, 0.667, 10.403], [7.411, 0.511, 13.308], [3.978, 0.544, 7.443], [3.627, 3.347, 6.067], [-0.011, 5.901, 12.283], [1.528, 0.836, 10.358], [5.976, 8.555, 7.38], [4.214, 4.76, 5.468], [7.401, 4.099, 7.578], [9.733, 7.335, 12.124], [9.305, 9.798, 11.736], [3.885, 1.443, 9.676], [8.422, 4.235, 14.077], [10.505, 4.478, 9.69], [0.811, 0.204, 13.497], [6.154, 6.143, 11.63], [1.322, 8.602, 8.75], [9.476, 4.95, 13.071], [4.566, 9.791, 5.304], [4.319, 6.324, 5.964], [0.083, 3.015, 10.397], [3.135, 5.603, 11.411], [7.081, 4.897, 21.792], [9.668, 3.144, 22.89], [4.418, 10.146, 22.883], [5.945, 10.493, 15.904], [9.67, 10.143, 22.888], [8.521, 1.397, 23.316], [5.672, 6.645, 21.307], [2.95, 6.646, 21.503], [1.834, 4.897, 21.794], [5.374, 3.22, 19.212], [1.535, 4.944, 19.605], [0.253, 3.163, 19.097], [9.667, 6.642, 22.89], [5.712, 4.899, 23.266], [7.914, 0.947, 16.032], [6.907, 4.826, 19.608], [0.461, 8.399, 23.256], [6.89, 1.592, 19.642], [8.257, 4.967, 15.528], [1.834, 8.397, 21.786], [9.184, 3.1, 17.68], [8.52, 4.897, 23.318], [5.041, 9.632, 14.425], [0.461, 4.892, 23.264], [1.155, 8.327, 19.585], [1.657, 1.398, 19.693], [3.463, 9.395, 13.4], [8.212, 1.338, 18.121], [4.334, 10.462, 17.238], [7.083, 8.392, 21.788], [1.588, 10.366, 17.605], [2.947, 3.149, 21.506], [7.239, 8.778, 15.954], [4.183, 2.872, 17.416], [6.75, 6.547, 17.649], [0.423, 3.139, 21.308], [2.826, 1.422, 17.97], [8.202, 6.643, 21.496], [4.381, 8.286, 19.059], [5.668, 3.155, 21.307], [7.084, 1.397, 21.788], [2.947, 10.147, 21.495], [0.402, 10.22, 19.164], [5.71, 1.398, 23.255], [7.855, 8.372, 17.761], [5.48, 6.568, 19.232], [8.521, 8.389, 23.316], [4.275, 1.376, 19.476], [8.197, 3.148, 21.502], [3.271, 8.4, 23.313], [9.245, 9.847, 18.102], [4.418, 3.148, 22.893], [9.532, 4.903, 19.3], [1.832, 1.396, 21.789], [10.018, 0.033, 14.47], [3.271, 1.395, 23.314], [5.051, 4.874, 15.776], [0.42, 10.148, 21.302], [5.712, 8.397, 23.259], [5.27, 10.086, 19.21], [8.138, 4.914, 17.789], [3.27, 4.9, 23.323], [4.419, 6.647, 22.892], [0.329, 6.451, 19.28], [5.67, 10.142, 21.3], [1.487, 2.864, 17.592], [9.687, 1.408, 19.46], [6.922, 8.362, 19.645], [0.427, 6.642, 21.309], [9.397, 6.919, 17.803], [0.461, 1.392, 23.262], [8.194, 10.144, 21.506], [4.377, 4.963, 19.15], [7.628, 10.158, 11.798], [5.405, 3.28, 16.179], [6.169, 6.79, 14.732], [6.677, 3.282, 17.51], [4.226, 7.718, 12.291], [5.561, 1.87, 15.22], [2.586, 4.872, 16.263], [6.616, 8.757, 11.745], [2.78, 8.339, 17.053], [3.405, 4.723, 13.651], [10.101, 7.497, 15.126], [8.622, 1.096, 14.46], [6.735, 10.264, 17.894], [2.956, 6.401, 13.068], [1.063, 9.297, 12.577], [2.196, 0.228, 14.286], [1.192, 6.173, 13.294]]}, "run_times": ["melt and quench of 2 cells with the learned potential PET-MAD, 64 runs (162 atoms): 2,270 to 5,699 s each on 4 vCPUs (AMD EPYC, Intel Xeon).", "r²SCAN relaxation, 128 runs (162 atoms): 89 to 699 s each on 16 vCPUs (AMD EPYC, Intel Xeon).", "HSE06 single point, 4 runs (162 atoms): 408 to 1,136 s each on 16 vCPUs (AMD EPYC, Intel Xeon)."]}